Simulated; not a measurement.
{"formula": "Ta5Nb2Ni6", "space_group": "R-3m", "property": "relaxed structure and formation energy", "method": {"name": "r²SCAN", "program": "dft", "known_error": "On alloys and other crystals with few anions or none in our tests, it missed measured formation enthalpies by 0.05 eV per atom and volumes by 1.5% on average. Its competing phases and elements may have used any of our builds. Put on one zero, their energies agreed within 0.13 meV per atom in nine of ten, but about one magnetic run in fifty ended in another state."}, "notes": ["A learned potential took the relaxation's first steps, and DFT finished it. No distortion of lower symmetry was looked for, except any that an order of spins or orbitals brings, so the crystal may be unstable against one.", "The values with spin–orbit coupling rest on a further run, with no atom moved. All the others leave it out.", "The hull is built from a list of measured and predicted phases of these elements, in the same method. Most of those were relaxed by a learned potential and then loosely by DFT, which in a few left the potential's cell as it was.", "In our tests the cohesive energies of 22 transition metals missed by 0.4 eV per atom on average, and a compound carries its elements' errors in proportion.", "The states at the Fermi level are averaged over about 0.1 eV.", "A label such as Ta1 counts that element's sites, in the structure's order.", "The formation energy is relative to bcc Ta, bcc Nb and ferromagnetic fcc Ni.", "Our list of phases has no other structure of this formula, so none was compared."], "values": {"formation_energy_eV_per_atom": -0.262, "energy_above_hull_meV_per_atom": 0, "cohesive_energy_eV_per_atom": 6.46, "band_gap_eV": 0.0, "states_at_fermi_level_per_eV_per_atom": 1.04, "unenhanced_sommerfeld_coefficient_mJ_per_K2_per_mol_of_atoms": 2.45, "density_g_per_cm3": 12.92, "volume_Å3_per_atom": 14.26, "magnetic_order": "none", "formation_energy_with_spin_orbit_eV_per_atom": -0.266, "band_gap_with_spin_orbit_eV": 0.0, "states_at_fermi_level_with_spin_orbit_per_eV_per_atom": 1.05, "dimensions_of_bonding": 3, "is_polar": false, "nearest_neighbours_Å": {"Ni–Ni": 2.41, "Ta–Ni": 2.55, "Ta–Ta": 2.65, "Nb–Ni": 2.8}, "neighbours": {"Ta1": "6 Ni at 2.55 Å and 6 Nb at 2.84 Å [icosahedron]", "Ta2": "6 Ni (3 at 2.71 and 3 at 2.79 Å) and 9 Ta (3 at 2.83, 3 at 3.10 and 3 at 3.15 Å)", "Ta3": "7 Ta (1 at 2.65, 3 at 3.10 and 3 at 3.15 Å), 6 Ni at 2.66 Å and 1 Nb at 2.82 Å", "Nb": "9 Ni (3 at 2.80 and 6 at 3.03 Å), 4 Ta (1 at 2.82 and 3 at 2.84 Å) and 3 Nb at 2.90 Å", "Ni": "4 Ni (2 at 2.41 and 2 at 2.49 Å), 5 Ta at 2.55 to 2.79 Å and 3 Nb (1 at 2.80 and 2 at 3.03 Å) [icosahedron]"}, "lowest_mixture_of_other_formulas": [{"formula": "Ta2Ni", "space_group": "I4/mcm", "share_of_atoms": 0.462, "formation_energy_eV_per_atom": -0.253, "structure_is_from": "the Materials Project"}, {"formula": "TaNb6Ni6", "space_group": "R-3m", "share_of_atoms": 0.333, "formation_energy_eV_per_atom": -0.224, "structure_is_by_analogy": true}, {"formula": "TaNi3", "space_group": "I4/mmm", "share_of_atoms": 0.205, "formation_energy_eV_per_atom": -0.341, "structure_is_from": "the Materials Project"}], "energy_above_that_mixture_meV_per_atom": 0}, "structure": {"cell": {"a": 4.892, "c": 26.84}, "sites": [["Ta", "3a", 0, 0, 0], ["Ta", "6c", 0, 0, 0.1645], ["Ta", "6c", 0, 0, 0.4506], ["Nb", "6c", 0, 0, 0.3454], ["Ni", "18h", 0.1639, 0.8361, 0.7454]], "relaxed_in": "r²SCAN", "before_relaxation": {"source": "a guess, made by putting other elements into another crystal's structure, and relaxing or resizing it with learned potentials", "space_group": "R-3m", "cell": {"a": 4.907, "c": 26.796}, "sites": [["Ta", "3a", 0, 0, 0], ["Ta", "6c", 0, 0, 0.165], ["Ta", "6c", 0, 0, 0.4509], ["Nb", "6c", 0, 0, 0.345], ["Ni", "18h", 0.1644, 0.8356, 0.746]]}}, "notes_on_the_results": {"notes": ["The relaxed crystal is itself among the listed phases, one built by analogy with a form of Ta₅Nb₂Co₆.", "No lower state came from starting with parallel or opposed spins."]}, "run_times": {"relaxation_and_ground_state": ["The learned potential PET-OMat, first guess at the structure, which DFT may not use (13 atoms): 12 s on 4 vCPUs (AMD EPYC).", "r²SCAN single point, 16 runs (13 atoms): from 10 s (196 k-points, light settings) to 49 s (196 k-points, spin-polarised, light settings) on 4 vCPUs (AMD EPYC), summing to 8.7 min.", "r²SCAN single point, 5 runs (spin-polarised, light settings): from 16 s (26 atoms, 98 k-points) to 40 s (26 atoms, 128 k-points) on 16 vCPUs (AMD EPYC), summing to 1.9 min.", "r²SCAN relaxation (13 atoms, 256 k-points, 5 steps): 11 s on 16 vCPUs (AMD EPYC).", "r²SCAN single point with band energies (13 atoms, 256 k-points, bands at 150 k-points): 11 s on 16 vCPUs (AMD EPYC).", "r²SCAN single point with density of states (13 atoms, 108 k-points, 864-point k-mesh for the density of states): 9 s on 16 vCPUs (AMD EPYC).", "r²SCAN+SOC single point with density of states (13 atoms, 108 k-points, 864-point k-mesh for the density of states): 37 s on 16 vCPUs (AMD EPYC).", "Together these used 85 vCPU-minutes."]}}